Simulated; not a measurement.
{"material": "amorphous Y₀.₇Si₀.₃O₁.₆₅ on Ga₂AsSb", "family": "amorphous insulators on silicon, germanium and other cubic channels", "design": {"channel": "Ga2AsSb", "host": "Y", "guest": "Si", "share": 0.3, "nitrogen": 0}, "what": "one periodic stack of amorphous Y₀.₇Si₀.₃O₁.₆₅ and Ga₂AsSb(001), with two interfaces", "formula": "Ga48Y38As20O101Sb20Si16", "method": "A stack is periodic, with two abrupt interfaces on Ga₂AsSb(001), and has no native oxide, interlayer, hydrogen or fixed charge. Both of the channel's faces end in Ga. The insulator has just enough extra anions to take the electrons of the faces' cut bonds. The channel is an unstrained, ordered cell of eight atoms, and not a random alloy. The insulator was melted and quenched between the faces by the learned potential PET-MAD, with every mass set to 25 u, under restraints that keep the channel whole, its back bonds free of anions, the anions apart and the film unpolarised. Then r²SCAN relaxed it for up to about eight steps at one k-point, with the channel's inner planes held, and lined up the two sides by the potentials at their atoms. The insulator's edges are medians over 6 cells of the glass alone, which PET-MAD quenched and r²SCAN relaxed. They are from PBE0 with 1/ε∞ of exact exchange, in one snapshot of PET-MAD's zero-point and 300 K vibrations. The channel's edges are HSE06's at r²SCAN's lattice, with the valence edge raised as spin–orbit coupling raises r²SCAN's. The code is our DFT code, but for the channel's lattice and spin–orbit shift and the glass's ε∞, which are VASP's.", "check_against_measurements": {"summary": "This method failed its check, against internal photoemission from one group on 12 channels and photoemission from seven groups on silicon. Between channels, a change in the insulator's conduction edge over the channel's valence edge was 0.68 eV off (root mean square), where 0.5 was allowed and predicting no change gives 0.70. A change of insulator was 0.69 eV off for electrons, against 0.64, and 0.87 for holes, against 0.92. Without silica, both were about twice as far off as predicting no change. Against internal photoemission, the conduction edges of insulators other than silica lay 0.5 eV too low on silicon, on average, and 0.5 eV too high on germanium. Barriers for holes were 0.7 eV too high on average, and Al₂O₃'s and HfO₂'s on silicon 0.9 to 2.3 eV too high. Nine of the alloy channels weren't compared, SiGe among them. The channel's gap, which the barrier for electrons subtracts, is unchecked, as are the density, the permittivity and the bonds.", "properties": {}}, "caveats": ["The potential feels no long-range field, and it sets where the ions near the interface end up, and so the interface's dipole. Melting eight pairs again in r²SCAN moved their mean barriers by up to 0.7 eV, and the standard errors leave that out.", "A stack has a gap if r²SCAN gives it over 0.3 eV at its one k-point. The others are averaged in, and the mean is unsound if they are the majority.", "By our own rule, a cell is partly crystallised if its cations' strongest Bragg peak is over half a perfect crystal's. Glassy ones have 0.15 to 0.4 of it, and some lie between.", "The hybrid's gaps of these glasses can miss those of real films by about 2 eV either way. Silica's is 9.9 eV against a measured 8.9 (Afanas'ev and Stesmans, 2000)."], "this_stack": {"electron_barrier_ev": 2.319, "hole_barrier_ev": 3.827, "r2scan_gap_at_one_k_point_ev": 1.176}, "mean_of_all_stacks": {"electron_barrier_ev": 2.534, "hole_barrier_ev": 3.611, "percent_with_a_gap": 100.0}, "partly_crystallised": false, "strongest_bragg_peak_of_the_cations": 0.148, "mean_atom_of_the_channel_faces": {"bonds_to_insulator_anions": 2.062, "bonds_to_insulator_cations": 0.0, "bonds_along_the_face": 0.0, "share_with_under_four_bonds": 0.062}, "largest_force_left_ev_angstrom": 0.068, "quench_ps": 13.8, "structure_from_learned_potential": {"lattice_angstrom": [[11.814, 0.0, 0.0], [0.0, 11.814, 0.0], [0.0, 0.0, 32.352]], "sites_fractional": [["Ga", 0.982, 0.9737, 0.4494], ["Ga", 0.292, 0.2782, 0.4623], ["Ga", 0.0267, 0.5309, 0.4573], ["Ga", 0.2059, 0.757, 0.4572], ["Ga", 0.5359, 0.9888, 0.4533], ["Ga", 0.7276, 0.1951, 0.4709], ["Ga", 0.4932, 0.4783, 0.4568], ["Ga", 0.8015, 0.7769, 0.4551], ["As", 0.1443, 0.3842, 0.4149], ["Sb", 0.3748, 0.1119, 0.4157], ["As", 0.1175, 0.8755, 0.4043], ["Sb", 0.3748, 0.6404, 0.4189], ["As", 0.6278, 0.3682, 0.4135], ["Sb", 0.8737, 0.1373, 0.4116], ["As", 0.6498, 0.8724, 0.4084], ["Sb", 0.8813, 0.6207, 0.4069], ["Ga", 0.0197, 0.2615, 0.3664], ["Ga", 0.241, 0.0037, 0.3647], ["Ga", 0.0078, 0.7463, 0.3618], ["Ga", 0.2515, 0.5115, 0.3668], ["Ga", 0.5077, 0.2479, 0.3685], ["Ga", 0.7445, 0.0075, 0.3631], ["Ga", 0.5136, 0.7516, 0.3669], ["Ga", 0.7327, 0.4949, 0.3665], ["As", 0.125, 0.125, 0.3195], ["Sb", 0.375, 0.375, 0.3195], ["As", 0.125, 0.625, 0.3195], ["Sb", 0.375, 0.875, 0.3195], ["As", 0.625, 0.125, 0.3195], ["Sb", 0.875, 0.375, 0.3195], ["As", 0.625, 0.625, 0.3195], ["Sb", 0.875, 0.875, 0.3195], ["Ga", 0.0087, 0.0, 0.2739], ["Ga", 0.2413, 0.25, 0.2739], ["Ga", 0.0087, 0.5, 0.2739], ["Ga", 0.2413, 0.75, 0.2739], ["Ga", 0.5087, 0.0, 0.2739], ["Ga", 0.7413, 0.25, 0.2739], ["Ga", 0.5087, 0.5, 0.2739], ["Ga", 0.7413, 0.75, 0.2739], ["As", 0.125, 0.375, 0.2282], ["Sb", 0.375, 0.125, 0.2282], ["As", 0.125, 0.875, 0.2282], ["Sb", 0.375, 0.625, 0.2282], ["As", 0.625, 0.375, 0.2282], ["Sb", 0.875, 0.125, 0.2282], ["As", 0.625, 0.875, 0.2282], ["Sb", 0.875, 0.625, 0.2282], ["Ga", 0.0087, 0.25, 0.1826], ["Ga", 0.2413, 0.0, 0.1826], ["Ga", 0.0087, 0.75, 0.1826], ["Ga", 0.2413, 0.5, 0.1826], ["Ga", 0.5087, 0.25, 0.1826], ["Ga", 0.7413, 0.0, 0.1826], ["Ga", 0.5087, 0.75, 0.1826], ["Ga", 0.7413, 0.5, 0.1826], ["As", 0.125, 0.125, 0.1369], ["Sb", 0.375, 0.375, 0.1369], ["As", 0.125, 0.625, 0.1369], ["Sb", 0.375, 0.875, 0.1369], ["As", 0.625, 0.125, 0.1369], ["Sb", 0.875, 0.375, 0.1369], ["As", 0.625, 0.625, 0.1369], ["Sb", 0.875, 0.875, 0.1369], ["Ga", 0.0101, 0.9986, 0.0898], ["Ga", 0.2426, 0.2451, 0.0908], ["Ga", 0.9969, 0.5134, 0.0922], ["Ga", 0.2538, 0.743, 0.0886], ["Ga", 0.5035, 0.0005, 0.0897], ["Ga", 0.7404, 0.2555, 0.0894], ["Ga", 0.5065, 0.5035, 0.0873], ["Ga", 0.7499, 0.745, 0.0888], ["As", 0.1229, 0.3886, 0.0527], ["Sb", 0.3666, 0.1166, 0.0425], ["As", 0.133, 0.8686, 0.0446], ["Sb", 0.3962, 0.6357, 0.0345], ["As", 0.6209, 0.3763, 0.0396], ["Sb", 0.8841, 0.139, 0.0442], ["As", 0.6309, 0.8774, 0.0454], ["Sb", 0.8572, 0.6048, 0.0373], ["Ga", 0.0259, 0.2712, 0.0015], ["Ga", 0.2533, 0.9705, 0.9917], ["Ga", 0.0401, 0.7052, 0.0131], ["Ga", 0.2303, 0.5083, 0.005], ["Ga", 0.5057, 0.2452, 0.9943], ["Ga", 0.7176, 0.037, 0.0057], ["Ga", 0.576, 0.7437, 0.9855], ["Ga", 0.6758, 0.4723, 0.971], ["O", 0.7852, 0.4704, 0.7178], ["Si", 0.0471, 0.7045, 0.6722], ["Y", 0.5251, 0.2613, 0.8172], ["O", 0.7484, 0.5908, 0.6441], ["O", 0.5883, 0.3673, 0.7699], ["O", 0.4243, 0.2208, 0.6204], ["Y", 0.6584, 0.9844, 0.7996], ["Y", 0.3907, 0.0088, 0.7308], ["O", 0.4913, 0.7151, 0.6666], ["O", 0.1979, 0.7097, 0.768], ["O", 0.3069, 0.3478, 0.6977], ["O", 0.1904, 0.1974, 0.7358], ["O", 0.2322, 0.4157, 0.9571], ["Y", 0.0072, 0.2652, 0.6189], ["O", 0.205, 0.2445, 0.9062], ["Y", 1.0, 0.3934, 0.8263], ["Y", 0.2692, 0.1889, 0.6608], ["Y", 0.4916, 0.3728, 0.715], ["Y", 0.7624, 0.1859, 0.8675], ["O", 0.3535, 0.5678, 0.714], ["O", 0.7341, 0.0294, 0.6595], ["O", 0.8273, 0.8507, 0.9], ["O", 0.9871, 0.031, 0.7558], ["O", 0.8363, 0.3768, 0.5879], ["Y", 0.9089, 0.8647, 0.7352], ["Y", 0.2533, 0.8808, 0.9002], ["O", 0.3138, 0.1212, 0.8149], ["Y", 0.6807, 0.7302, 0.8898], ["Y", 0.8029, 0.5492, 0.5332], ["O", 0.549, 0.5189, 0.8806], ["O", 0.9513, 0.5564, 0.7875], ["O", 0.7275, 0.3162, 0.5156], ["O", 0.92, 0.6612, 0.559], ["O", 0.4456, 0.1733, 0.705], ["Y", 0.9117, 0.0174, 0.5448], ["O", 0.3337, 0.5796, 0.901], ["O", 0.7993, 0.4366, 0.9387], ["Si", 0.2417, 0.324, 0.7421], ["O", 0.815, 0.9146, 0.5951], ["Y", 0.1572, 0.5641, 0.9115], ["O", 0.4975, 0.0227, 0.5983], ["Y", 0.538, 0.3527, 0.5394], ["Y", 0.0675, 0.1175, 0.9155], ["O", 0.9339, 0.3188, 0.7623], ["O", 0.5605, 0.3789, 0.945], ["Y", 0.5697, 0.7169, 0.5214], ["O", 0.1065, 0.9727, 0.8616], ["O", 0.6929, 0.1947, 0.5811], ["Y", 0.1305, 0.0537, 0.8019], ["O", 0.5469, 0.9629, 0.6842], ["O", 0.2098, 0.8575, 0.5005], ["O", 0.5539, 0.5256, 0.5079], ["Y", 0.2563, 0.2951, 0.8461], ["O", 0.9206, 0.221, 0.5456], ["O", 0.0958, 0.5773, 0.6753], ["Y", 0.9667, 0.4823, 0.7232], ["Y", 0.8311, 0.7305, 0.6149], ["O", 0.5734, 0.4959, 0.6782], ["O", 0.3041, 0.995, 0.6656], ["Y", 0.1978, 0.0274, 0.5237], ["Y", 0.696, 0.6354, 0.7109], ["O", 0.6314, 0.3103, 0.8708], ["Y", 0.1293, 0.9387, 0.6368], ["O", 0.5445, 0.9048, 0.503], ["O", 0.0342, 0.0659, 0.4934], ["Si", 0.8836, 0.6749, 0.7996], ["Si", 0.2518, 0.2784, 0.9525], ["O", 0.2338, 0.6532, 0.5542], ["O", 0.0937, 0.1262, 0.6579], ["O", 0.8946, 0.0617, 0.8929], ["O", 0.1586, 0.2041, 0.9795], ["O", 0.9056, 0.1029, 0.6104], ["O", 0.0988, 0.6567, 0.4794], ["O", 0.4043, 0.3677, 0.4835], ["O", 0.5853, 0.1315, 0.4737], ["O", 0.3816, 0.2404, 0.9576], ["Y", 0.984, 0.8201, 0.8646], ["O", 0.9543, 0.4432, 0.4967], ["Y", 0.0085, 0.1797, 0.7188], ["O", 0.2783, 0.0794, 0.5837], ["O", 0.4262, 0.3389, 0.8706], ["O", 0.9385, 0.9404, 0.6668], ["O", 0.5999, 0.8381, 0.9406], ["O", 0.8086, 0.9879, 0.9639], ["Si", 0.3916, 0.0314, 0.842], ["O", 0.0929, 0.2255, 0.8262], ["O", 0.7936, 0.7081, 0.7633], ["O", 0.4042, 0.5971, 0.822], ["Si", 0.9104, 0.386, 0.9177], ["O", 0.3363, 0.3474, 0.7779], ["O", 0.2202, 0.9381, 0.7533], ["O", 0.3546, 0.5724, 0.6155], ["O", 0.9012, 0.8737, 0.4827], ["O", 0.7219, 0.8093, 0.6764], ["O", 0.931, 0.3223, 0.675], ["O", 0.1537, 0.9828, 0.946], ["O", 0.9995, 0.4756, 0.8981], ["O", 0.6819, 0.0296, 0.8948], ["Si", 0.7922, 0.271, 0.5593], ["O", 0.8461, 0.6747, 0.8476], ["O", 0.1939, 0.2242, 0.5025], ["Y", 0.7398, 0.408, 0.65], ["Si", 0.2183, 0.8098, 0.7367], ["Y", 0.4855, 0.7755, 0.8075], ["Si", 0.4319, 0.6809, 0.7105], ["Y", 0.4256, 0.8752, 0.6371], ["O", 0.3614, 0.8992, 0.9585], ["O", 0.7396, 0.9587, 0.7362], ["Y", 0.2585, 0.5477, 0.786], ["O", 0.1747, 0.3353, 0.628], ["O", 0.5128, 0.9281, 0.7679], ["O", 0.6487, 0.8282, 0.8311], ["O", 0.1473, 0.4234, 0.745], ["O", 0.4574, 0.1717, 0.5418], ["Y", 0.5572, 0.5909, 0.6179], ["O", 0.0343, 0.7549, 0.6258], ["Y", 0.0201, 0.2658, 0.4906], ["O", 0.1728, 0.4619, 0.8376], ["O", 0.8838, 0.3174, 0.8736], ["O", 0.7317, 0.6809, 0.4909], ["O", 0.9276, 0.6966, 0.6959], ["Si", 0.7992, 0.9783, 0.9152], ["Y", 0.0838, 0.7461, 0.5448], ["O", 0.0792, 0.9394, 0.5677], ["O", 0.3542, 0.9012, 0.8329], ["Y", 0.5117, 0.9971, 0.9361], ["O", 0.4926, 0.7262, 0.8753], ["O", 0.3745, 0.0409, 0.8913], ["O", 0.9704, 0.2876, 0.9467], ["O", 0.6495, 0.6236, 0.959], ["O", 0.9685, 0.79, 0.7964], ["O", 0.6604, 0.2733, 0.6899], ["Si", 0.8516, 0.9973, 0.6342], ["O", 0.7114, 0.1763, 0.8026], ["O", 0.5291, 0.6818, 0.7454], ["Si", 0.4065, 0.1255, 0.5849], ["O", 0.2681, 0.7939, 0.6165], ["Si", 0.6799, 0.9305, 0.6924], ["O", 0.1241, 0.8042, 0.6973], ["Si", 0.5379, 0.3862, 0.8957], ["Y", 0.7503, 0.3049, 0.7503], ["Y", 0.5726, 0.1442, 0.6558], ["O", 0.6014, 0.4265, 0.5934], ["Si", 0.3207, 0.6868, 0.5894], ["O", 0.347, 0.796, 0.7155], ["Si", 0.4376, 0.6015, 0.8717], ["O", 0.1278, 0.7396, 0.891], ["Y", 0.2446, 0.4856, 0.6578], ["O", 0.7723, 0.0791, 0.5094], ["O", 0.1305, 0.6163, 0.9794], ["Y", 0.6096, 0.0522, 0.5388], ["O", 0.5981, 0.1186, 0.9782], ["O", 0.4487, 0.7353, 0.5773], ["O", 0.6803, 0.6724, 0.5718], ["O", 0.5185, 0.0772, 0.8312]]}, "structure_after_r2scan": {"lattice_angstrom": [[11.814, 0.0, 0.0], [0.0, 11.814, 0.0], [0.0, 0.0, 32.352]], "sites_fractional": [["Ga", 0.9799, 0.9642, 0.451], ["Ga", 0.2886, 0.2725, 0.465], ["Ga", 0.0222, 0.5184, 0.4558], ["Ga", 0.2048, 0.7477, 0.4564], ["Ga", 0.5271, 0.9852, 0.4532], ["Ga", 0.7247, 0.1866, 0.4712], ["Ga", 0.4933, 0.4684, 0.4578], ["Ga", 0.7958, 0.7766, 0.4556], ["As", 0.144, 0.3789, 0.4154], ["Sb", 0.372, 0.1119, 0.4159], ["As", 0.1168, 0.8709, 0.4048], ["Sb", 0.3777, 0.6346, 0.4202], ["As", 0.628, 0.362, 0.414], ["Sb", 0.8731, 0.1289, 0.4128], ["As", 0.648, 0.8733, 0.409], ["Sb", 0.878, 0.6196, 0.4076], ["Ga", 0.0177, 0.2581, 0.3669], ["Ga", 0.2392, 0.002, 0.3648], ["Ga", 0.0054, 0.7438, 0.3618], ["Ga", 0.2501, 0.5093, 0.367], ["Ga", 0.5067, 0.2452, 0.3678], ["Ga", 0.7431, 0.0058, 0.3628], ["Ga", 0.513, 0.7501, 0.3671], ["Ga", 0.7315, 0.4933, 0.3664], ["As", 0.125, 0.125, 0.3195], ["Sb", 0.375, 0.375, 0.3195], ["As", 0.125, 0.625, 0.3195], ["Sb", 0.375, 0.875, 0.3195], ["As", 0.625, 0.125, 0.3195], ["Sb", 0.875, 0.375, 0.3195], ["As", 0.625, 0.625, 0.3195], ["Sb", 0.875, 0.875, 0.3195], ["Ga", 0.0087, 0.0, 0.2739], ["Ga", 0.2413, 0.25, 0.2739], ["Ga", 0.0087, 0.5, 0.2739], ["Ga", 0.2413, 0.75, 0.2739], ["Ga", 0.5087, 0.0, 0.2739], ["Ga", 0.7413, 0.25, 0.2739], ["Ga", 0.5087, 0.5, 0.2739], ["Ga", 0.7413, 0.75, 0.2739], ["As", 0.125, 0.375, 0.2282], ["Sb", 0.375, 0.125, 0.2282], ["As", 0.125, 0.875, 0.2282], ["Sb", 0.375, 0.625, 0.2282], ["As", 0.625, 0.375, 0.2282], ["Sb", 0.875, 0.125, 0.2282], ["As", 0.625, 0.875, 0.2282], ["Sb", 0.875, 0.625, 0.2282], ["Ga", 0.0087, 0.25, 0.1826], ["Ga", 0.2413, 0.0, 0.1826], ["Ga", 0.0087, 0.75, 0.1826], ["Ga", 0.2413, 0.5, 0.1826], ["Ga", 0.5087, 0.25, 0.1826], ["Ga", 0.7413, 0.0, 0.1826], ["Ga", 0.5087, 0.75, 0.1826], ["Ga", 0.7413, 0.5, 0.1826], ["As", 0.125, 0.125, 0.1369], ["Sb", 0.375, 0.375, 0.1369], ["As", 0.125, 0.625, 0.1369], ["Sb", 0.375, 0.875, 0.1369], ["As", 0.625, 0.125, 0.1369], ["Sb", 0.875, 0.375, 0.1369], ["As", 0.625, 0.625, 0.1369], ["Sb", 0.875, 0.875, 0.1369], ["Ga", 0.008, 0.9994, 0.0902], ["Ga", 0.2408, 0.2457, 0.0922], ["Ga", 0.9958, 0.5133, 0.0926], ["Ga", 0.2522, 0.7451, 0.0883], ["Ga", 0.506, 0.9963, 0.0908], ["Ga", 0.7405, 0.2555, 0.0891], ["Ga", 0.5075, 0.5019, 0.0873], ["Ga", 0.75, 0.7429, 0.0894], ["As", 0.1187, 0.3833, 0.0548], ["Sb", 0.3545, 0.1039, 0.0464], ["As", 0.1261, 0.8675, 0.0448], ["Sb", 0.3932, 0.6335, 0.0353], ["As", 0.6152, 0.3692, 0.0396], ["Sb", 0.8807, 0.1346, 0.044], ["As", 0.6274, 0.8693, 0.047], ["Sb", 0.8522, 0.5996, 0.038], ["Ga", 0.0294, 0.261, 0.0029], ["Ga", 0.2366, 0.9733, 0.9906], ["Ga", 0.0349, 0.7005, 0.0152], ["Ga", 0.2294, 0.5013, 0.0087], ["Ga", 0.4946, 0.2249, 0.0021], ["Ga", 0.7143, 0.0258, 0.0079], ["Ga", 0.5677, 0.7361, 0.9868], ["Ga", 0.6687, 0.4653, 0.9709], ["O", 0.774, 0.4543, 0.7181], ["Si", 0.0294, 0.686, 0.6746], ["Y", 0.5146, 0.2495, 0.8161], ["O", 0.7352, 0.578, 0.6442], ["O", 0.5784, 0.3521, 0.7682], ["O", 0.4153, 0.2067, 0.6206], ["Y", 0.6456, 0.9737, 0.7994], ["Y", 0.3762, 0.993, 0.7297], ["O", 0.4752, 0.7021, 0.6661], ["O", 0.1826, 0.6948, 0.7698], ["O", 0.2927, 0.3292, 0.6978], ["O", 0.1754, 0.1807, 0.7399], ["O", 0.2334, 0.4086, 0.9614], ["Y", 0.9929, 0.2508, 0.6209], ["O", 0.2049, 0.2405, 0.91], ["Y", 0.9883, 0.3779, 0.8285], ["Y", 0.2577, 0.1724, 0.6588], ["Y", 0.4794, 0.3571, 0.7139], ["Y", 0.7497, 0.1767, 0.8677], ["O", 0.3406, 0.5532, 0.7141], ["O", 0.722, 0.0134, 0.6599], ["O", 0.8127, 0.8436, 0.8995], ["O", 0.9732, 0.0138, 0.7595], ["O", 0.8299, 0.3541, 0.5934], ["Y", 0.8942, 0.8475, 0.7374], ["Y", 0.2409, 0.8738, 0.9014], ["O", 0.3028, 0.1123, 0.8164], ["Y", 0.6637, 0.7228, 0.89], ["Y", 0.7838, 0.5379, 0.5239], ["O", 0.5408, 0.5176, 0.8779], ["O", 0.9323, 0.5388, 0.7906], ["O", 0.7267, 0.31, 0.5179], ["O", 0.9015, 0.6464, 0.5545], ["O", 0.4329, 0.1566, 0.7047], ["Y", 0.9056, 0.0058, 0.5456], ["O", 0.323, 0.563, 0.9005], ["O", 0.8007, 0.4241, 0.9443], ["Si", 0.2297, 0.307, 0.7426], ["O", 0.8086, 0.8993, 0.5964], ["Y", 0.1496, 0.5549, 0.9163], ["O", 0.4885, 0.0097, 0.598], ["Y", 0.5353, 0.3369, 0.5389], ["Y", 0.0584, 0.1163, 0.9072], ["O", 0.9233, 0.3016, 0.7659], ["O", 0.5584, 0.3807, 0.942], ["Y", 0.553, 0.7092, 0.5199], ["O", 0.0927, 0.9548, 0.8613], ["O", 0.6834, 0.1819, 0.5809], ["Y", 0.1205, 0.0379, 0.8028], ["O", 0.5345, 0.9457, 0.6843], ["O", 0.2015, 0.8455, 0.5009], ["O", 0.5643, 0.5118, 0.5084], ["Y", 0.249, 0.2838, 0.8484], ["O", 0.916, 0.2092, 0.5474], ["O", 0.0797, 0.5585, 0.6757], ["Y", 0.955, 0.4659, 0.7256], ["Y", 0.8132, 0.7116, 0.6095], ["O", 0.5599, 0.4839, 0.6784], ["O", 0.2919, 0.9779, 0.6654], ["Y", 0.1912, 0.0146, 0.5242], ["Y", 0.6855, 0.6205, 0.7112], ["O", 0.6255, 0.3086, 0.8676], ["Y", 0.1155, 0.9178, 0.6371], ["O", 0.5332, 0.897, 0.503], ["O", 0.0296, 0.0579, 0.4953], ["Si", 0.8647, 0.6583, 0.8019], ["Si", 0.2541, 0.2712, 0.9558], ["O", 0.2072, 0.6407, 0.5569], ["O", 0.0841, 0.1092, 0.6591], ["O", 0.8816, 0.0552, 0.8945], ["O", 0.1685, 0.2, 0.9864], ["O", 0.8949, 0.0884, 0.6121], ["O", 0.0956, 0.6457, 0.477], ["O", 0.4009, 0.3636, 0.4864], ["O", 0.5807, 0.1265, 0.4754], ["O", 0.3845, 0.2314, 0.9601], ["Y", 0.9716, 0.8032, 0.8665], ["O", 0.944, 0.4342, 0.4954], ["Y", 0.9966, 0.1565, 0.7188], ["O", 0.2697, 0.0677, 0.5844], ["O", 0.4204, 0.3325, 0.8699], ["O", 0.9269, 0.9324, 0.6705], ["O", 0.5847, 0.8307, 0.942], ["O", 0.7993, 0.972, 0.9655], ["Si", 0.3808, 0.022, 0.843], ["O", 0.0809, 0.2007, 0.8381], ["O", 0.7737, 0.6911, 0.7662], ["O", 0.3893, 0.5893, 0.8214], ["Si", 0.9075, 0.3736, 0.9206], ["O", 0.3259, 0.3325, 0.7778], ["O", 0.2062, 0.9224, 0.7537], ["O", 0.339, 0.5578, 0.6154], ["O", 0.9033, 0.8622, 0.4862], ["O", 0.7119, 0.7929, 0.6773], ["O", 0.9191, 0.2993, 0.6792], ["O", 0.1416, 0.9863, 0.9442], ["O", 0.9951, 0.4636, 0.9004], ["O", 0.6697, 0.0255, 0.8985], ["Si", 0.7868, 0.2573, 0.5609], ["O", 0.827, 0.66, 0.8501], ["O", 0.1899, 0.2157, 0.5044], ["Y", 0.7243, 0.3954, 0.65], ["Si", 0.2042, 0.7932, 0.7376], ["Y", 0.4698, 0.7668, 0.8066], ["Si", 0.4194, 0.6664, 0.7103], ["Y", 0.4127, 0.8611, 0.6354], ["O", 0.3466, 0.8972, 0.9601], ["O", 0.7253, 0.9431, 0.7366], ["Y", 0.247, 0.532, 0.7854], ["O", 0.161, 0.3196, 0.6291], ["O", 0.4981, 0.9206, 0.7688], ["O", 0.6313, 0.8197, 0.8319], ["O", 0.1357, 0.407, 0.7456], ["O", 0.4484, 0.1595, 0.5415], ["Y", 0.5415, 0.5775, 0.6171], ["O", 0.0085, 0.7394, 0.6294], ["Y", 0.0166, 0.258, 0.4923], ["O", 0.1611, 0.4432, 0.836], ["O", 0.8756, 0.3038, 0.8775], ["O", 0.7165, 0.6844, 0.4902], ["O", 0.9187, 0.6757, 0.7035], ["Si", 0.788, 0.9702, 0.9167], ["Y", 0.0638, 0.7347, 0.5386], ["O", 0.071, 0.9241, 0.5685], ["O", 0.3402, 0.8928, 0.8337], ["Y", 0.4996, 0.9924, 0.938], ["O", 0.4724, 0.7209, 0.8757], ["O", 0.3625, 0.0322, 0.8923], ["O", 0.9741, 0.2762, 0.9482], ["O", 0.6448, 0.618, 0.9606], ["O", 0.9506, 0.7723, 0.7988], ["O", 0.6451, 0.2593, 0.6894], ["Si", 0.8417, 0.9817, 0.6356], ["O", 0.6987, 0.164, 0.8026], ["O", 0.5174, 0.6684, 0.745], ["Si", 0.3981, 0.113, 0.5844], ["O", 0.2534, 0.7769, 0.6196], ["Si", 0.6677, 0.9138, 0.6923], ["O", 0.1119, 0.7852, 0.6982], ["Si", 0.5333, 0.3844, 0.8935], ["Y", 0.7406, 0.2887, 0.7491], ["Y", 0.561, 0.1274, 0.6556], ["O", 0.5881, 0.4115, 0.5947], ["Si", 0.3006, 0.6726, 0.5899], ["O", 0.3346, 0.7801, 0.7184], ["Si", 0.424, 0.5939, 0.8707], ["O", 0.1156, 0.7291, 0.8961], ["Y", 0.2303, 0.4699, 0.658], ["O", 0.767, 0.0691, 0.5103], ["O", 0.1282, 0.6085, 0.9836], ["Y", 0.603, 0.0412, 0.5383], ["O", 0.5892, 0.1036, 0.9837], ["O", 0.4275, 0.7218, 0.5761], ["O", 0.66, 0.664, 0.5712], ["O", 0.5086, 0.067, 0.8331]]}, "definitions": "The barrier for holes is the channel's valence edge less the insulator's, and that for electrons is the insulator's conduction edge less the channel's. By our own rule, the glass's valence edge passes over one filled level for every 20 anions, which in oxides usually puts it 0.2 to 0.7 eV under the highest, and with nitrogen can put it further. Its conduction edge passes over up to as many empty levels that are spread over fewer than ten atoms.", "run_times": ["r²SCAN and HSE06 on the channel's crystal in our DFT code (8 atoms): 91 s on 16 vCPUs (AMD EPYC).", "melt, quench and vibrations of the glass with PET-MAD, 6 runs (106 atoms): 1,943 to 2,225 s each on 4 vCPUs (AMD EPYC).", "r²SCAN relaxation of the glass in our DFT code, 6 runs (106 atoms): 108 to 1,017 s each on 16 vCPUs (AMD EPYC, Intel Xeon).", "levels of the glass in our DFT code, once with HSE06 and twice with dielectric-dependent PBE0, 6 runs (106 atoms): 289 to 596 s each on 16 vCPUs (AMD EPYC, Intel Xeon).", "melt and quench of the insulator on the channel with PET-MAD, 10 runs (243 atoms): 502 to 1,318 s each on 16 vCPUs (AMD EPYC, Intel Xeon).", "r²SCAN relaxation of the stack in our DFT code, 10 runs (243 atoms): 240 to 669 s each on 16 vCPUs (AMD EPYC, Intel Xeon)."]}